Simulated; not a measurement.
{"fragment": "Ru(chd)(CO)3", "formula": "RuC9H8O3", "abbreviations": {"chd": "1,3-cyclohexadiene, C6H8"}, "face": "Ru(0001)", "about": "Part of a network of reactions for the thermal atomic layer deposition of Ru on itself. The slab was cut from the crystal at rev-vdW-DF2's lattice (a = 2.711, c = 4.276 Å), and is 6.4 Å thick, with its lowest 50% of atoms held. In rev-vdW-DF2's tests of this slab with Cl, CO and an adatom, a finer k-mesh than the energies' moved an energy of adsorption by up to 0.01 eV (0.5%), a wider cell (where the site was the same) by 0.01 eV (0.6%), and more held layers by 0.07 eV (3.3%), where the percentages are of those energies' mean size.", "method": "Plane-wave PAW DFT. rev-vdW-DF2 made the structures and vibrations, from starts that learned potentials proposed, and r²SCAN+rVV10, optB88-vdW and RPBE are single points on those structures. optB88-vdW is close kin to rev-vdW-DF2, so their agreement shows little, and RPBE has no dispersion, so it binds large fragments too weakly. A star marks what is adsorbed. Each fragment is alone in its cell on a clean face, where a film that grows is crowded and rough. Energies are electronic, with no zero-point energy unless they say so. The slab is Ru100, with its lowest 50 atoms held, in a cell of 1.59 nm² by 25 Å, with a dipole correction. Its k-mesh is 2×2 shifted for structures and 3×3 shifted for energies, which are extrapolated from a Gaussian smearing of 0.2 eV. Each energy had a search for lower electronic states. rev-vdW-DF2's also tested for a magnet, and the other methods have spin only where it found one. Free molecules and solids were relaxed in rev-vdW-DF2 too, in cells and meshes of their own, and each method has one cutoff for them and the slab. Atoms count as bonded within 1.22 times the sum of their covalent radii plus 0.1 Å, and hollows of different stacking aren't told apart. Wavenumbers are with the slab held still, so by the reduced mass the stretch of a bond to one of its atoms is too low, by up to about half where that atom is much the lighter.", "search": "The learned potential PET-MAD relaxed 64 starts, which were made by bringing the free molecule down onto the face, and as that could put its centre on the slab, 48 more that were docked. It then tried 32 changes to the lowest. Another learned potential relaxed 96 more starts. DFT relaxed 4 of the proposed structures.", "known_errors": ["Against 9 binding energies of H, O and small molecules on Ru, Rh and Ir, derived from measurements, the mean absolute error was 0.33 eV (29% of the mean size) in rev-vdW-DF2, 0.49 (43%) in r²SCAN+rVV10, 0.33 (29%) in optB88-vdW and 0.29 (25%) in RPBE. In rev-vdW-DF2, all of them were too strong. RPBE's error is mostly that of NH₃ and two alkanes, which it binds too weakly or not at all. In rev-vdW-DF2, 7 differences between them of over 0.2 eV (0.61 on average) were 25% off, and 100% had the right sign. So rev-vdW-DF2 missed our pass mark (0.2 eV and 25%, with differences under 50% off and 85% right in sign). Trends between faces are barely tested. No measured case had a halogen, a precursor or a large ligand, or was on Mo or a compound.", "In all 26 whole reactions that were checked against tabulated enthalpies (of metal halides, carbonyls and RuO₄), all four methods put the way from the gaseous precursor to the film too far uphill, by a mean 1.6 to 1.9 eV a molecule (47% to 57% of the mean size). Their spread doesn't show this error, and how it's shared among the steps is unknown.", "A random 75 early fragments were searched again, about three times as hard and from another seed. In rev-vdW-DF2 that found a state over 0.1 eV lower (3% of a mean formation energy) in 6 of them, by at most 0.8 eV. The larger ones among them had had about 50 to 65 starts on PET-MAD, where later ones have 112."], "first_starts_that_became_something_else_on_PET-MAD": {"Ru(chd)(CO)2* + CO*": 2}, "adsorption_energy_eV": {"reaction": "Ru(chd)(CO)3(g) → Ru(chd)(CO)3*", "rev-vdW-DF2": -3.74, "r²SCAN+rVV10": -4.39, "optB88-vdW": -3.45, "RPBE": -1.2, "range": "3.19 eV, 100% of their mean size (0.94 eV without RPBE)", "signs": "agree"}, "formation_energy_eV": {"reaction": "Ru(solid) + 9 CH4(g) + 3 H2O(g) → Ru(chd)(CO)3* + 17 H2(g)", "rev-vdW-DF2": 8.28, "r²SCAN+rVV10": 9.2, "optB88-vdW": 8.25, "RPBE": 11.79, "range": "3.54 eV, 38% of their mean size (0.95 eV without RPBE)", "signs": "agree"}, "desorption": {"about": "Whole, by detailed balance with an ideal gas, assuming that every collision sticks with no barrier, on 15 sites a nm². It may react sooner. The adsorbate's atoms vibrate harmonically on a rigid slab, with imaginary modes and those under 50 cm⁻¹ raised to that, which understates the entropy of what is loosely bound.", "°C": [200, 300, 400], "rev-vdW-DF2_zero_point_change_on_adsorbing_eV": -0.04, "free_energy_of_adsorption_at_10_Pa_eV": {"rev-vdW-DF2": [-2.14, -1.8, -1.46], "r²SCAN+rVV10": [-2.79, -2.45, -2.12], "optB88-vdW": [-1.85, -1.51, -1.17], "RPBE": [0.4, 0.74, 1.08]}, "log10_rate_constant_per_s": {"rev-vdW-DF2": [-19.1, -12.1, -7.3], "r²SCAN+rVV10": [-26.0, -17.9, -12.2], "optB88-vdW": [-16.0, -9.6, -5.2], "RPBE": [8.0, 10.2, 11.7], "range": [34.0, 28.1, 23.9], "range_without_RPBE": [10.0, 8.3, 7.0]}}, "in_rev-vdW-DF2": {"bonded": "Ru to 3 Ru; C to 3 Ru (×3); O to 1 Ru (×3)", "bonds_to_the_slab_Å": {"Ru1–Ru(s)": [2.77, 2.77, 2.78], "C16–Ru(s)": [2.16, 2.27, 2.3], "O17–Ru(s)": [2.13], "C18–Ru(s)": [2.14, 2.21, 2.26], "O19–Ru(s)": [2.13], "C20–Ru(s)": [2.14, 2.2, 2.28], "O21–Ru(s)": [2.14]}, "own_bonds_Å": {"Ru1–C2": 2.19, "Ru1–C4": 2.19, "C2–C4": 1.43, "Ru1–C6": 2.26, "C4–C6": 1.43, "C6–C8": 1.51, "C8–C11": 1.54, "Ru1–C14": 2.26, "C2–C14": 1.43, "C11–C14": 1.51, "Ru1–C16": 1.97, "C16–O17": 1.25, "Ru1–C18": 2.0, "C18–O19": 1.26, "Ru1–C20": 2.0, "C20–O21": 1.26}, "bader_charge_e": -1.39, "bader_charges_e": {"Ru1": 0.73, "C2": -0.1, "C4": -0.1, "C6": -0.1, "C8": 0.06, "C11": 0.06, "C14": -0.1, "C16": 0.38, "O17": -1.06, "C18": 0.33, "O19": -1.06, "C20": 0.34, "O21": -1.06}, "work_function_eV": {"clean": 5.29, "with_it": 4.61}, "d_band_centre_of_the_bonded_atoms_when_clean_eV": -1.46, "largest_move_of_a_slab_atom_Å": 0.22, "wavenumbers_cm-1": "53 75 75 89 98 108 143 145 147 188 256 303 309 312 319 326 362 366 384 396 416 421 441 517 518 536 549 616 617 782 821 835 853 877 919 930 980 1002 1005 1063 1111 1130 1171 1216 1254 1305 1328 1367 1378 1393 1407 1412 1419 1445 1452 2906 2919 2983 2995 3050 3052 3090 3101", "poses_and_their_eV_above_it_on_the_structures_mesh": [["Ru to 3 Ru; C to 3 Ru (×3); O to 1 Ru (×3)", 0.0], ["Ru to 3 Ru; C to 3 Ru (×3); O to 1 Ru (×3)", 0.1], ["Ru to 3 Ru; C to 1 Ru; C to 3 Ru (×2); O to 1 Ru (×2)", 0.12], ["Ru to 3 Ru; C to 3 Ru (×2); O to 1 Ru (×2); C to 1 Ru", 0.16]], "structure_Å": "Ru1 0.00 0.00 2.43; C2 -0.26 0.95 4.38; H3 -0.81 1.90 4.40; C4 -0.95 -0.30 4.38; H5 -2.04 -0.36 4.40; C6 -0.11 -1.44 4.16; H7 -0.62 -2.38 3.92; C8 1.23 -1.55 4.84; H9 1.07 -1.91 5.88; H10 1.83 -2.32 4.34; C11 1.97 -0.20 4.84; H12 2.94 -0.30 4.32; H13 2.20 0.13 5.87; C14 1.15 0.87 4.17; H15 1.66 1.81 3.93; C16 1.58 -0.89 1.67; O17 2.59 -1.47 2.12; C18 -1.60 -0.87 1.61; O19 -2.58 -1.48 2.11; C20 -0.07 1.83 1.61; O21 -0.04 2.98 2.11; Ru(s) -0.02 -1.61 0.18; Ru(s) -1.45 0.83 0.20; Ru(s) 1.39 0.82 0.18; Ru(s) 2.76 -1.59 -0.01; Ru(s) -2.80 -1.60 -0.01; Ru(s) -0.02 3.22 -0.01"}, "run_times": ["a search for a fragment's poses with the learned potential PET-MAD (121 atoms): 662 s on 16 vCPUs (AMD EPYC).", "relaxations with a learned potential, and not DFT (121 atoms): 28 s on one shared H100.", "rev-vdW-DF2 relaxation of a slab, 5 runs (100 to 121 atoms): 82 to 978 s each on 16 vCPUs (AMD EPYC).", "rev-vdW-DF2 single point on a slab, with a search for lower electronic states, 2 runs (100 atoms): 47 to 779 s each on 16 vCPUs (AMD EPYC).", "r²SCAN+rVV10 single point on a slab, with a search for lower electronic states, 2 runs (100 to 121 atoms): 266 to 401 s each on 16 vCPUs (AMD EPYC).", "optB88-vdW single point on a slab, with a search for lower electronic states, 2 runs (100 to 121 atoms): 78 to 103 s each on 16 vCPUs (AMD EPYC).", "RPBE single point on a slab, with a search for lower electronic states, 2 runs (100 to 121 atoms): 54 to 98 s each on 16 vCPUs (AMD EPYC).", "a run of the DFT code that needed more memory (121 atoms): 735 s on 16 vCPUs (AMD EPYC).", "rev-vdW-DF2 single point on a slab, with a search for lower electronic states (121 atoms): 435 s on 32 vCPUs (AMD EPYC).", "rev-vdW-DF2 force constants of an adsorbate by finite differences in the DFT code, 4 runs (121 atoms): 907 to 1,384 s each on 16 vCPUs (AMD EPYC)."]}